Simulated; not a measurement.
{"formula": "Zr4ZnO2", "space_group": "Cmcm", "property": "optical response and colour of a metal", "method": {"name": "r²SCAN", "program": "dft", "known_error": "In our tests on 21 metals, its reflectance near 633 nm missed the measured one by 4 percentage points in the median, but by 19 to 28 in copper, TiN and AuAl₂, and in an earlier test by 38 in VN."}, "notes": ["The spectrum is that of independent particles, without local fields or spin–orbit coupling. The free electrons' damping isn't calculated, but taken as 0.1 eV. The transitions between bands are smeared by 0.1 eV, and their lifetimes, which would smooth peaks and dips, are left out.", "A reflectance is a flat surface's at normal incidence, and the colour is that of its mirror reflection in daylight. They and ε are means over polarisations. The film is free-standing and has that mean ε, and the sunlight is AM1.5G. The sphere is far smaller than the wavelength, and a value for a range is a mean over photon energy.", "The lowest plasmon is taken as the first energy at which ε₁ rises through zero with an ε₂ under 2, or under 5 if that zero is sharp. The strongest peak of energy loss can lie far higher. Over 8 eV ε₁ often grazes zero, so the plasmon can be many eV wide, and another zero could have counted. Its energy hasn't been tested against measurement."], "structure": {"cell": {"a": 3.479, "b": 11.048, "c": 11.258}, "sites": [["Zr", "4a", 0, 0, 0], ["Zr", "4c", 0, 0.4286, 0.25], ["Zr", "8f", 0, 0.2581, 0.6059], ["Zn", "4c", 0, 0.1146, 0.25], ["O", "8f", 0, 0.3752, 0.062]], "relaxed_in": "r²SCAN", "starting_structure": "a calculated one from the Alexandria database"}, "values": {"unscreened_plasma_energy_of_free_electrons_eV": 2.96, "least_unscreened_plasma_energy_over_polarisations_eV": 2.49, "polarisation_of_plasmon_and_onset": "along a", "lowest_plasmon_eV": 15.08, "interband_onset_eV": null, "reflectance_percent": {"450 nm": 51, "550 nm": 52, "633 nm": 53, "650 nm": 53}, "permittivity_at_633_nm": {"ε1": -0.06, "ε2": 19}, "interband_ε2": {"0.5 eV": 76, "0.75 eV": 49, "1 eV": 31, "1.25 eV": 26, "1.5 eV": 25, "2 eV": 19, "3 eV": 15, "5 eV": 6.8}, "plasmonic_quality_−ε1/ε2_at_633_nm": 0.0, "colour_CIELAB": {"L*": 77, "a*": 0, "b*": 1, "C*": 1}, "sunlight_absorbed_by_an_opaque_piece_percent": 43, "daylight_through_a_10_nm_film_percent": 25, "width_of_hyperbolic_range_eV": 0.0, "absorption_of_a_small_sphere_in_water_um2_per_um3": {"400 to 700 nm": 15, "700 to 1350 nm": 5.6}, "mean_interband_ε2_from_800_to_2500_nm": 38}, "ground_state": {"method": "r²SCAN", "program": "dft", "energy_above_hull_meV_per_atom": 83, "magnetic_order": "none"}, "notes_on_the_results": {"notes": ["The free electrons' plasma energy is 2.96 eV (3.6 along a, 2.5 along b and 2.7 along c). The plasmon is given for light polarised along a, where the crystal conducts best. That polarisation's ε₁ first rises through zero at 1.37 eV, but with an ε₂ of 20 that is too damped to count as a plasmon. The lowest zero that is sharp, or has little loss, is the plasmon at 15.08 eV. By axis, the lowest plasmons are: none under 8 eV (a zero at 1.37 eV is too damped) along a, 7.40 eV (a zero at 0.42 eV is too damped) along b and none under 8 eV (a zero at 0.30 eV is too damped) along c.", "For light polarised along a, the ε₂ of the transitions between bands is already over 1 at 0.3 eV, the lowest energy that is looked at, so no onset is given. A clear window, in which it stays under 1 just above the plasmon, is looked for only where the plasmon lies under 5 eV.", "At 633 nm, by axis, ε is 0.88 + 17i along a, −1.5 + 21i along b and 0.42 + 20i along c. Depending on the polarisation, it reflects 50% along a, 56% along b and 53% along c, a contrast of 6 points.", "The absorption of a small sphere of it in water has no strong, clear peak between 0.5 and 5 eV, but rises to 67 μm² per μm³ by 5 eV. The sphere's plasmon needs ε₁ near −3.5 and a small ε₂.", "From 6.71 eV to 7.59 eV, ε₁ is negative for one polarisation and positive for another, and that is the widest of several such stretches. But to count as hyperbolic it has to be larger in size than ε₂ in both, and no such range is 0.05 eV wide. Within that stretch it comes nearest at 7.32 eV, where ε is 1.2 + 3.4i along a, −0.31 + 2.9i along b and −0.79 + 2.7i along c."]}, "run_times": {"this_property": ["r²SCAN single point with independent-particle optics (14 atoms, 324 k-points, 106 empty bands): 45 min on 4 vCPUs (AMD EPYC)."]}}